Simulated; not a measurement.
{"film": "amorphous La₂O₃", "guest": "Ru", "method": "Plane-wave PAW DFT in our DFT code, at Γ, in fixed periodic cells with one added atom of the guest. Many starts were proposed by a learned potential, and r²SCAN found every structure here, with a cutoff of 330 eV, coarse grids and a held total spin. Energies are single points at those structures, with a free spin and the program's search for lower electronic states, in r²SCAN, r²SCAN+rVV10 and PBEsol at 570 eV, and in HSE06 and DD-PBE0 at 510 eV. (The cutoffs are smooth, and the program's warnings quote their upper ends, 10% higher.) Another method may prefer another site, spin or path than r²SCAN's. DD-PBE0 is PBE0 with 1/ε∞ of exact exchange, here 0.24. A full shell with a wide gap was tested for a magnetic state only in r²SCAN. There is no spin–orbit coupling, and no thermal or zero-point term. A cell's highest filled and lowest empty Kohn–Sham levels are given where they lie at the guest, shifted for its images, which can put them outside the gap.", "cells": "The film is modelled by 6 periodic cells, with no surface, which were chosen from 9 for a low energy and a wide gap. First the learned potential PET-MAD-S 1.6 quenched them from the melt at a median rate of about 400 K/ps, with springs to keep hot anions from pairing. r²SCAN, in an earlier build of our DFT code, then aged each by keeping whichever of over 100 local disturbances lowered it, and r²SCAN+rVV10 relaxed it to zero stress. This record uses 1 of them. Cell 2 is left out, as its film partly crystallised during the searches. Cell 3 is left out, as its film partly crystallised during the searches.", "check_against_measurements": "We found no measured energy of solution or charge level to check these against. Ten ions' bonds in silica, two silicate glasses and As₂Se₃ were a mean of 3.7% from those in X-ray absorption, and mostly too long, which missed our mark of 3%. The measured ions have compensating charges nearby, which these lack, and six are in a glass of another composition.", "known_errors": "Cells scatter by a median 0.14 eV, and in 10 trials another seed's first search moved the stablest energy by a mean of 0.15 eV (each about 6% of a typical one), and at worst by 0.65 eV. In cells four times as large, 9 energies at charge +1 moved by a mean of 0.02 eV (about 1%), 16 at +2 by 0.10 eV (2%), and 10 at higher charges by 0.25 eV (5%), and at worst by 0.53 eV. About a tenth of charged sites have a potential that is centred away from the guest, and can be further off. VASP's r²SCAN, at the same structures, differed from 21 energies of solution by a mean of 0.04 eV (1.5%). A search twice as hard found a site over 0.1 eV lower for 16 of 81 charges, and ended that much higher for 3. Real films have rarer and deeper sites, and other defects, than a few small cells do, and their density may differ.", "film_alone": {"atoms_in_a_cell": {"La": 42, "O": 63}, "density_g_per_cm3": 6.28, "r²SCAN_permittivity_at_Γ_as_a_median_of_three_cells": {"static": 26.45, "optical": 4.24}, "gap_at_Γ_eV": {"r²SCAN": 3.87, "r²SCAN+rVV10": 3.78, "PBEsol": 3.37, "HSE06": 4.91, "DD-PBE0": 5.56}}, "definitions": "An energy of solution is that of moving one atom from its own crystal (hcp Ru, relaxed in each semilocal method on a dense mesh), or from the vacuum, to the lowest site found in a cell. Any electrons go to or from the middle of that method's gap. A real contact sets another Fermi level, and each eV higher adds the charge × 1 eV, so a negative energy needn't mean that the metal dissolves. A charge is the whole cell's, and needn't be the guest's oxidation state. Its images are corrected by Kumagai and Oba's scheme. Charges from −1 to +4 were tried. A learned potential relaxed over 100 starts in a cell, in its voids and its bonds, and at each charge r²SCAN relaxed the lowest few and some others. In cell 3 r²SCAN also started from low sites found there for Sb and Ge. The guest replaces no atom, so a slow reaction with the film could end lower. A charge has values only if r²SCAN leaves no loose electron, hole or spin in the film in at least half of the cells, though the film's own bonds may take up or give a pair of electrons. A level under 0 or over the gap lies in a band. Two of the film's atoms count as bonded up to 0.33 Å over their covalent radii's sum, unless both are Si, Ge, B or P and they share two or more N, O or C neighbours. A bond is listed as broken or made only if their distance also changes by over 0.5 Å, and a metal's contacts with metals, Si or Ge aren't listed.", "stablest_charge_at_mid-gap": {"r²SCAN": "+2", "r²SCAN+rVV10": "+2", "PBEsol": "+2", "HSE06": "+2", "DD-PBE0": "+2"}, "references'_moments_μB": {"the_free_atom": 4.0}, "mean_charge_levels_over_the_valence_edge_eV": {"r²SCAN": {"+4/+3": 1.53, "+2/0": 2.02, "0/−1": 2.83}, "r²SCAN+rVV10": {"+4/+3": 1.51, "+3/+2": 1.79, "+2/0": 2.0, "0/−1": 2.83}, "PBEsol": {"+4/+2": 1.32, "0/−1": 2.26}, "HSE06": {"+4/+3": 2.16, "+3/+2": 2.23, "+2/0": 2.8, "0/−1": 3.64}, "DD-PBE0": {"+4/+3": 2.47, "+3/+2": 2.59, "+2/0": 3.12, "0/−1": 3.98}}, "methods_agree_on": {"the_stablest_charge": true, "the_sign_from_its_crystal": true, "the_sign_from_the_free_atom": true}, "by_charge": {"−1": {"mean_from_its_crystal_eV": {"r²SCAN": 3.07, "r²SCAN+rVV10": 3.02, "PBEsol": 3.13}, "mean_from_the_free_atom_eV": {"r²SCAN": -3.21, "r²SCAN+rVV10": -3.65, "PBEsol": -4.63, "HSE06": -2.27, "DD-PBE0": -2.27}, "r²SCAN_lowest_sites": {"cell 1": {"from_its_crystal_eV": 3.07, "charge_correction_in_that_eV": 0.03, "film's_bonds_changed": {"broken": {"La–O": 6}, "made": {"La–O": 5}}, "neighbours_Å": "O 2.01, O 2.02, La 2.82, La 3.04", "guest's_Bader_charge_e": -0.36, "cell's_moment_μB": 1.0, "guest's_Hirshfeld_moment_μB": 0.89, "highest_filled_level": {"over_the_film's_valence_edge_eV": 2.4, "share_on_the_guest": 0.63}, "lowest_empty_level": {"over_the_film's_valence_edge_eV": 3.39, "share_on_the_guest": 0.63}, "atoms_within_3.6_Å_of_the_guest_xyz": "O 1.83 -0.83 0.05; O -1.70 1.08 0.09; La 0.26 -2.06 -1.91; La -1.75 -2.25 1.05; La -1.74 1.33 2.40; La 2.49 0.83 1.99; O -1.29 -0.57 -3.03; La -3.02 0.14 -1.60; O 0.45 0.72 3.36; La -0.94 3.25 -0.75"}}}, "0": {"mean_from_its_crystal_eV": {"r²SCAN": 2.17, "r²SCAN+rVV10": 2.08, "PBEsol": 2.56}, "mean_from_the_free_atom_eV": {"r²SCAN": -4.1, "r²SCAN+rVV10": -4.59, "PBEsol": -5.2, "HSE06": -3.46, "DD-PBE0": -3.48}, "r²SCAN_lowest_sites": {"cell 1": {"from_its_crystal_eV": 2.17, "film's_bonds_changed": "none", "neighbours_Å": "O 1.91, O 1.95, La 3.12, La 3.59, La 3.83", "guest's_Bader_charge_e": -0.03, "cell's_moment_μB": 2.0, "guest's_Hirshfeld_moment_μB": 1.6, "highest_filled_level": {"over_the_film's_valence_edge_eV": 1.65, "share_on_the_guest": 0.83}, "lowest_empty_level": {"over_the_film's_valence_edge_eV": 3.32, "share_on_the_guest": 0.6}, "atoms_within_3.6_Å_of_the_guest_xyz": "O 1.73 -0.76 0.26; O -1.74 0.87 0.10; La -1.82 -2.39 0.83; La -1.88 1.18 2.42; La 2.40 0.75 2.16; La -1.14 3.15 -0.77; O -1.48 -1.12 -2.97; La -3.14 0.07 -1.67; O 0.28 0.58 3.51; La 0.13 0.74 -3.51"}}}, "+1": {"mean_from_its_crystal_eV": {"r²SCAN": 2.12, "PBEsol": 2.35}, "mean_from_the_free_atom_eV": {"r²SCAN": -4.16, "r²SCAN+rVV10": -4.67, "PBEsol": -5.42, "HSE06": -3.67, "DD-PBE0": -3.7}, "r²SCAN_lowest_sites": {"cell 1": {"from_its_crystal_eV": 2.12, "charge_correction_in_that_eV": 0.05, "film's_bonds_changed": {"broken": {"La–O": 5}, "made": {"La–O": 4}}, "neighbours_Å": "O 1.98, O 2.06, O 2.19, O 2.20, La 2.90, La 2.92", "guest's_Bader_charge_e": 0.58, "cell's_moment_μB": 1.0, "guest's_Hirshfeld_moment_μB": 0.82, "highest_filled_level": {"over_the_film's_valence_edge_eV": 1.77, "share_on_the_guest": 0.66}, "lowest_empty_level": {"over_the_film's_valence_edge_eV": 2.76, "share_on_the_guest": 0.63}, "atoms_within_3.6_Å_of_the_guest_xyz": "O 1.48 -0.11 1.32; O -1.45 0.76 1.24; O -1.37 -0.51 -1.63; O 1.38 -0.44 -1.65; La -0.02 1.44 -2.52; La 0.11 -2.51 -1.48; La -1.89 -1.81 2.00; La -3.28 0.52 -0.50; La 3.35 -0.14 -0.34; La -0.94 3.35 0.27; O -2.02 2.44 -1.59"}}}, "+2": {"mean_from_its_crystal_eV": {"r²SCAN+rVV10": 1.87, "PBEsol": 2.14}, "mean_from_the_free_atom_eV": {"r²SCAN+rVV10": -4.8, "PBEsol": -5.63, "HSE06": -4.15, "DD-PBE0": -4.16}, "r²SCAN_lowest_sites": {"cell 1": {"charge_correction_in_that_eV": 0.22, "film's_bonds_changed": {"broken": {"La–O": 15}, "made": {"La–O": 15}}, "neighbours_Å": "O 1.93, O 1.94, O 2.04, O 2.16, La 3.65", "guest's_Bader_charge_e": 0.93, "cell's_moment_μB": 2.0, "guest's_Hirshfeld_moment_μB": 1.5, "highest_filled_level": {"over_the_film's_valence_edge_eV": 1.4, "share_on_the_guest": 0.68}, "lowest_empty_level": {"over_the_film's_valence_edge_eV": 2.69, "share_on_the_guest": 0.62}, "atoms_within_3.6_Å_of_the_guest_xyz": "O 0.38 -1.85 -0.39; O -0.32 1.64 0.99; O -2.02 -0.25 0.14; O 2.08 0.55 -0.18; La 1.91 0.43 2.26; La -1.69 2.69 -0.85; La -2.21 0.75 2.34; La 2.90 -1.05 -1.71; O -0.16 0.14 3.56; La -2.16 -2.74 0.83"}}}, "+3": {"mean_from_its_crystal_eV": {"r²SCAN": 2.17, "r²SCAN+rVV10": 1.97, "PBEsol": 2.55}, "mean_from_the_free_atom_eV": {"r²SCAN": -4.1, "r²SCAN+rVV10": -4.7, "PBEsol": -5.21, "HSE06": -3.92, "DD-PBE0": -3.97}, "r²SCAN_lowest_sites": {"cell 1": {"from_its_crystal_eV": 2.17, "charge_correction_in_that_eV": 0.32, "film's_bonds_changed": {"broken": {"La–O": 29}, "made": {"La–O": 25}}, "neighbours_Å": "O 2.08, O 2.10, O 2.13, O 2.15, O 2.19, O 2.20", "guest's_Bader_charge_e": 1.41, "cell's_moment_μB": 1.0, "guest's_Hirshfeld_moment_μB": 0.78, "highest_filled_level": {"over_the_film's_valence_edge_eV": 1.26, "share_on_the_guest": 0.63}, "lowest_empty_level": {"over_the_film's_valence_edge_eV": 2.2, "share_on_the_guest": 0.66}, "atoms_within_3.6_Å_of_the_guest_xyz": "O -1.85 0.69 -0.65; O 0.01 -1.52 -1.44; O 0.06 1.74 1.23; O 1.66 -0.86 1.05; O -1.37 -1.32 1.08; O 1.19 1.10 -1.48; La -1.98 0.73 2.23; La 3.15 0.79 0.02; La -1.50 0.22 -2.99; La 0.09 -2.26 2.56; La -2.75 -1.91 -0.83; La 1.94 -2.91 -0.50"}}}, "+4": {"mean_from_its_crystal_eV": {"r²SCAN": 2.58, "r²SCAN+rVV10": 2.36, "PBEsol": 2.86}, "mean_from_the_free_atom_eV": {"r²SCAN": -3.69, "r²SCAN+rVV10": -4.31, "PBEsol": -4.9, "HSE06": -3.63, "DD-PBE0": -3.67}, "r²SCAN_lowest_sites": {"cell 1": {"from_its_crystal_eV": 2.58, "charge_correction_in_that_eV": 0.69, "film's_bonds_changed": {"broken": {"La–O": 30}, "made": {"La–O": 24}}, "neighbours_Å": "O 1.93, O 2.04, O 2.06, O 2.07, O 2.13, O 2.15", "guest's_Bader_charge_e": 1.74, "cell's_moment_μB": 2.0, "guest's_Hirshfeld_moment_μB": 1.41, "highest_filled_level": {"over_the_film's_valence_edge_eV": 0.86, "share_on_the_guest": 0.58}, "lowest_empty_level": {"over_the_film's_valence_edge_eV": 1.78, "share_on_the_guest": 0.6}, "atoms_within_3.6_Å_of_the_guest_xyz": "O 0.08 1.49 1.22; O 0.02 -1.48 -1.40; O -1.83 0.70 -0.64; O -1.29 -1.21 1.08; O 1.17 1.06 -1.43; O 1.66 -0.90 1.04; La -2.07 0.75 2.35; La 3.16 0.79 0.09; La -1.54 0.22 -2.96; La 0.08 -2.24 2.63; La -2.80 -1.90 -0.77; La 1.93 -2.93 -0.44"}}}}, "run_times": ["the guest's starting places, by geometry alone: 6 s on 4 vCPUs (AMD EPYC).", "relaxations with a learned potential, and not DFT, 12 runs (106 atoms): 3 to 11 s each on one shared H100.", "relaxations at each charge, in r²SCAN at the searches' cutoff, in our DFT code (106 atoms): 685 s on one H200.", "relaxations at each charge, in r²SCAN at the searches' cutoff, in our DFT code (106 atoms): 6,381 s on 4 vCPUs (AMD EPYC 9755).", "single points in r²SCAN, then r²SCAN+rVV10, then PBEsol, with the search for lower states, in our DFT code, 7 runs (105 to 106 atoms): 85 to 620 s each on 8 vCPUs (AMD EPYC, AMD EPYC 9755).", "single points in HSE06, then DD-PBE0, with the search for lower states, in our DFT code, 6 runs (105 to 106 atoms): 14 to 57 s each on one H200.", "relaxations of the film with the guest taken out, in r²SCAN at the searches' cutoff, in our DFT code (105 atoms): 1,623 s on 4 vCPUs (AMD EPYC 9755).", "single points in r²SCAN, with the search for lower states, in our DFT code (105 atoms): 394 s on 8 vCPUs (AMD EPYC 9755).", "single points in HSE06, then DD-PBE0, with the search for lower states, in our DFT code (106 atoms): 49 s on one H100.", "the free atom in r²SCAN, in our DFT code (1 atoms): 29 s on 8 vCPUs (AMD EPYC).", "the free atom in r²SCAN+rVV10, in our DFT code (1 atoms): 34 s on 8 vCPUs (AMD EPYC).", "the free atom in PBEsol, in our DFT code (1 atoms): 9 s on 8 vCPUs (AMD EPYC).", "the free atom in HSE06, in our DFT code (1 atoms): 70 s on 8 vCPUs (AMD EPYC).", "the free atom in DD-PBE0, in our DFT code (1 atoms): 63 s on 8 vCPUs (AMD EPYC).", "the guest's own crystal, relaxed in r²SCAN, in our DFT code (2 atoms): 16 s on 8 vCPUs (AMD EPYC).", "the guest's own crystal, relaxed in r²SCAN+rVV10, in our DFT code (2 atoms): 17 s on 8 vCPUs (AMD EPYC).", "the guest's own crystal, relaxed in PBEsol, in our DFT code (2 atoms): 9 s on 8 vCPUs (AMD EPYC)."]}